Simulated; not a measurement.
{"formula": "HfZnGa", "space_group": "C2/m", "property": "electric field gradients and quadrupole couplings", "method": {"name": "r²SCAN", "program": "dft", "known_error": "In our tests on 74 crystals, 83 quadrupole couplings of various elements lay typically 10% from the measured ones, and within 25% four times in five, though small ones can be far off."}, "notes": ["The gradients are for atoms at rest. Vzz is the tensor's principal value of largest size. A coupling is the size of eQVzz/h, for the isotope's tabulated quadrupole moment Q (Stone, IAEA, INDC(NDS)-0833, 2021).", "Spin–orbit coupling is left out, which can move the gradients at and beside Hf. In our tests it moved some heavy elements' by next to nothing, and Bi's in Bi₂Se₃ by over half."], "caution": "Some of these results are doubtful; see the notes after them.", "values": {"sites": {"Hf": {"Vzz_1e21_V_per_m2": -18.0, "asymmetry": 0.09, "isotope": "177Hf", "quadrupole_coupling_size_MHz": 1468, "highest_NQR_line_MHz": 314}, "Zn": {"Vzz_1e21_V_per_m2": 2.65, "asymmetry": 0.54, "isotope": "67Zn", "quadrupole_coupling_size_MHz": 7.81, "highest_NQR_line_MHz": 2.23}, "Ga": {"Vzz_1e21_V_per_m2": 5.68, "asymmetry": 0.09, "Vzz_axis": "at 66° to its shortest bond (to Zn)", "isotope": "69Ga", "quadrupole_coupling_size_MHz": 23.5, "highest_NQR_line_MHz": 11.8}}}, "structure": {"cell": {"a": 9.801, "b": 4.117, "c": 6.453, "beta": 130.15}, "sites": [["Hf", "4i", 0.0435, 0, 0.2964], ["Zn", "4i", 0.3404, 0, 0.887], ["Ga", "4i", 0.3348, 0, 0.3015]], "relaxed_in": "r²SCAN", "starting_structure": "a calculated one from the Alexandria database"}, "ground_state": {"method": "r²SCAN", "program": "dft", "energy_above_hull_meV_per_atom": 17, "magnetic_order": "none"}, "notes_on_the_results": {"notes": ["By Löwdin's projections, Ga's p orbital along the axis of Vzz holds 0.88 electrons, and the two across it 1.02 each on average. These counts move charge from anions to cations, so they compare only between sites with like neighbours, and to about 0.03 electron. In our tests an imbalance of under 0.2 electron followed the gradient poorly.", "At Hf and Zn, a coarser mesh of k-points may change the gradient by up to a quarter, or by 0.04 × 10²¹ V/m² where it is small."]}, "run_times": {"this_property": ["r²SCAN single point with electric field gradients, 2 runs (6 atoms): 12 s (2,112 k-points) and 23 s (4,400 k-points) on 16 vCPUs (AMD EPYC).", "r²SCAN single point (6 atoms, 1,008 k-points): 78 s on 4 vCPUs (Intel Xeon).", "Together these used 15 vCPU-minutes."]}}